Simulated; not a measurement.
{"formula": "CuAuAl2Te4", "space_group": "I-4", "property": "band gap", "method": {"name": "HSE06, without phonons or spin–orbit coupling, but for the values that name the coupling", "program": "dft", "known_error": "In our tests on 80 compounds of Cu or Ag, HSE06 missed the measured gap by 0.35 eV on average, and was usually too narrow."}, "notes": ["The change that spin–orbit coupling makes to the gap is from HSE06 made self-consistent with it."], "structure": {"cell": {"a": 6.12, "c": 12.072}, "sites": [["Cu", "2a", 0, 0, 0], ["Au", "2c", 0, 0.5, 0.25], ["Al", "2b", 0, 0, 0.5], ["Al", "2d", 0, 0.5, 0.75], ["Te", "8g", 0.2388, 0.2521, 0.88]], "relaxed_in": "r²SCAN+rVV10", "starting_structure": "a calculated one from the Open Quantum Materials Database"}, "values": {"band_gap_eV": 1.8, "gap_type": "direct", "valence_top_at": "Γ", "conduction_bottom_at": "Γ", "least_direct_gap_eV": 1.8, "band_gap_with_spin_orbit_eV": 1.58, "least_direct_gap_with_spin_orbit_eV": 1.58}, "ground_state": {"method": "r²SCAN+rVV10", "program": "dft", "energy_above_hull_meV_per_atom": 24, "band_gap_eV": 1.29, "band_gap_with_spin_orbit_eV": 1.14, "magnetic_order": "none"}, "run_times": {"this_property": ["HSE06 single point with band energies (8 atoms, 75 k-points, bands at 4 k-points): 38 s on 16 vCPUs (AMD EPYC).", "HSE06 single point (8 atoms, 16 k-points): 10 s on 16 vCPUs (AMD EPYC).", "HSE06+SOC single point (8 atoms, 16 k-points): 42 s on 16 vCPUs (AMD EPYC).", "Together these used 24 vCPU-minutes."]}}